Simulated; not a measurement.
{"formula": "Sr2Pd4Zn3In", "space_group": "P-4m2", "property": "relaxed structure and formation energy", "method": {"name": "r²SCAN", "program": "dft", "known_error": "On alloys and other crystals with few anions or none in our tests, it missed measured formation enthalpies by 0.05 eV per atom and volumes by 1.5% on average. Its competing phases and elements may have used any of our builds. Put on one zero, their energies agreed within 0.13 meV per atom in nine of ten, but about one magnetic run in fifty ended in another state."}, "notes": ["A learned potential took the relaxation's first steps, and DFT finished it. No distortion of lower symmetry was looked for, except any that an order of spins or orbitals brings, so the crystal may be unstable against one.", "The hull is built from a list of measured and predicted phases of these elements, in the same method. Most of those were relaxed by a learned potential and then loosely by DFT, which in a few left the potential's cell as it was.", "In our tests the cohesive energies of 22 transition metals missed by 0.4 eV per atom on average, and a compound carries its elements' errors in proportion.", "The states at the Fermi level are averaged over about 0.1 eV.", "A label such as Pd1 counts that element's sites, in the structure's order.", "Our list of phases has no other structure of this formula, so none was compared."], "structure": {"cell": {"a": 4.353, "c": 10.79}, "sites": [["Sr", "2g", 0, 0.5, 0.2364], ["Pd", "1a", 0, 0, 0], ["Pd", "1b", 0.5, 0.5, 0], ["Pd", "2g", 0, 0.5, 0.6428], ["Zn", "1c", 0.5, 0.5, 0.5], ["Zn", "2g", 0, 0.5, 0.8778], ["In", "1d", 0, 0, 0.5]], "relaxed_in": "r²SCAN", "before_relaxation": {"source": "a calculated one from the Alexandria database", "space_group": "P-4m2", "cell": {"a": 4.374, "c": 11.01}, "sites": [["Sr", "2g", 0, 0.5, 0.2382], ["Pd", "1a", 0, 0, 0], ["Pd", "1b", 0.5, 0.5, 0], ["Pd", "2g", 0, 0.5, 0.6441], ["Zn", "1c", 0.5, 0.5, 0.5], ["Zn", "2g", 0, 0.5, 0.8759], ["In", "1d", 0, 0, 0.5]]}}, "values": {"formation_energy_eV_per_atom": -0.607, "energy_above_hull_meV_per_atom": 44, "cohesive_energy_eV_per_atom": 3.29, "band_gap_eV": 0.0, "states_at_fermi_level_per_eV_per_atom": 0.38, "unenhanced_sommerfeld_coefficient_mJ_per_K2_per_mol_of_atoms": 0.89, "density_g_per_cm3": 7.41, "volume_Å3_per_atom": 20.44, "magnetic_order": "none", "dimensions_of_bonding": 3, "is_polar": false, "nearest_neighbours_Å": {"Pd–Zn": 2.54, "Pd–In": 2.67, "Sr–Zn": 3.32}, "neighbours": {"Sr": "6 Zn (4 at 3.32 and 2 at 3.58 Å), 8 Pd (4 at 3.34 and 4 at 3.35 Å) and 2 In at 3.58 Å", "Pd1 and Pd2": "4 Zn at 2.54 Å, 4 Pd at 3.08 Å and 4 Sr at 3.35 Å [distorted cuboctahedron]", "Pd3": "3 Zn (1 at 2.54 and 2 at 2.67 Å), 2 In at 2.67 Å and 4 Sr at 3.34 Å", "Zn1": "4 Pd at 2.67 Å, 4 In at 3.08 Å and 4 Sr at 3.58 Å [distorted cuboctahedron]", "Zn2": "5 Pd at 2.54 Å and 4 Sr at 3.32 Å", "In": "4 Pd at 2.67 Å, 4 Zn at 3.08 Å and 4 Sr at 3.58 Å [distorted cuboctahedron]"}, "lowest_mixture_of_other_formulas": [{"formula": "SrPd3Zn2", "space_group": "P6/mmm", "share_of_atoms": 0.6, "formation_energy_eV_per_atom": -0.676, "structure_is_from": "Alexandria"}, {"formula": "SrPd2Zn3", "space_group": "P6/mmm", "share_of_atoms": 0.2, "formation_energy_eV_per_atom": -0.558, "structure_is_from": "OQMD"}, {"formula": "SrIn2", "space_group": "P6_3/mmc", "share_of_atoms": 0.1, "formation_energy_eV_per_atom": -0.621, "structure_is_from": "the Materials Project"}, {"formula": "SrPdIn", "space_group": "Pnma", "share_of_atoms": 0.1, "formation_energy_eV_per_atom": -0.72, "structure_is_from": "the Materials Project"}], "energy_above_that_mixture_meV_per_atom": 44}, "notes_on_the_results": {"notes": ["The formation energy is relative to fcc Sr (ferromagnetic in r²SCAN, unlike the real metal; the moments lower that metal by about 8 meV per Sr atom), fcc Pd (ferromagnetic in r²SCAN, unlike the real metal; the moments lower that metal by about 10 meV per Pd atom), hcp Zn and tetragonal In.", "No lower state came from starting with parallel spins."]}, "run_times": {"relaxation_and_ground_state": ["The learned potential PET-MAD, first guess at the structure, which DFT may not use (10 atoms): 12 s on 4 vCPUs (AMD EPYC).", "r²SCAN single point, 5 runs (10 atoms): from 16 s (192 k-points, light settings) to 40 s (192 k-points, spin-polarised, light settings) on 4 vCPUs (Intel Xeon), summing to 2.4 min.", "r²SCAN relaxation, 2 runs (10 atoms): 20 s (196 k-points, 5 steps) and 24 s (432 k-points, 4 steps) on 16 vCPUs (Intel Xeon).", "r²SCAN single point with band energies (10 atoms, 256 k-points, bands at 121 k-points): 11 s on 16 vCPUs (AMD EPYC).", "Together these used 25 vCPU-minutes."]}}